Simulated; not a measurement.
{"formula": "Sr6Au2N3Cl", "space_group": "P-3m1", "property": "electric field gradients and quadrupole couplings", "method": {"name": "r²SCAN", "program": "dft", "known_error": "These runs use's own PAW data, which differ from the ground state's."}, "notes": ["The gradients are for atoms at rest. Vzz is the tensor's principal value of largest size. A coupling is the size of eQVzz/h, for the isotope's tabulated quadrupole moment Q (Stone, IAEA, INDC(NDS)-0833, 2021). A site's number counts its element's sites in the structure's order.", "Spin–orbit coupling is left out, which can move the gradients at and beside Au. In our tests it moved some heavy elements' by next to nothing, and Bi's in Bi₂Se₃ by over half.", "The remaining notes are on the crystal's structure and ground state.", "With spin–orbit coupling a gap in r²SCAN is usually too narrow, so it needn't be nearer the real one than the gap without."], "caution": "The crystal's structure or ground state is in some doubt; see the notes after the results.", "values": {"sites": {"Sr1": {"Vzz_1e21_V_per_m2": 2.49, "asymmetry": 0.0, "isotope": "87Sr", "quadrupole_coupling_size_MHz": 18.4, "highest_NQR_line_MHz": 3.06}, "Sr2": {"Vzz_1e21_V_per_m2": 2.63, "asymmetry": 0.0, "isotope": "87Sr", "quadrupole_coupling_size_MHz": 19.4, "highest_NQR_line_MHz": 3.23}, "Sr3": {"Vzz_1e21_V_per_m2": 3.06, "asymmetry": 0.0, "isotope": "87Sr", "quadrupole_coupling_size_MHz": 22.6, "highest_NQR_line_MHz": 3.76}, "Au": {"Vzz_1e21_V_per_m2": 9.83, "asymmetry": 0.0, "Vzz_axis": "along c", "isotope": "197Au", "quadrupole_coupling_size_MHz": 130, "highest_NQR_line_MHz": 65.0}, "N1": {"Vzz_1e21_V_per_m2": 1.01, "asymmetry": 0.0, "isotope": "14N", "quadrupole_coupling_size_MHz": 0.497, "highest_NQR_line_MHz": 0.373}, "N2": {"Vzz_1e21_V_per_m2": 1.08, "asymmetry": 0.0, "isotope": "14N", "quadrupole_coupling_size_MHz": 0.532, "highest_NQR_line_MHz": 0.399}, "Cl": {"Vzz_1e21_V_per_m2": 1.74, "asymmetry": 0.0, "isotope": "35Cl", "quadrupole_coupling_size_MHz": 3.44, "highest_NQR_line_MHz": 1.72}}}, "structure": {"cell": {"a": 3.882, "c": 21.91}, "sites": [["Sr", "2c", 0, 0, 0.2776], ["Sr", "2d", "1/3", "2/3", 0.0617], ["Sr", "2d", "1/3", "2/3", 0.5994], ["Au", "2d", "1/3", "2/3", 0.8304], ["N", "1a", 0, 0, 0], ["N", "2d", "1/3", "2/3", 0.3401], ["Cl", "1b", 0, 0, 0.5]], "relaxed_in": "r²SCAN", "starting_structure": "a calculated one, made by putting other elements into a structure from the Materials Project or the Crystallography Open Database and relaxing it with the learned potential PET-OMat"}, "ground_state": {"method": "r²SCAN", "program": "dft", "energy_above_hull_meV_per_atom": 5, "magnetic_order": "none"}, "notes_on_the_results": {"notes": ["By Löwdin's projections in the DFT code, Au's d orbitals hold 9.79 electrons, and dxy + dx²−y² − (dxz + dyz)/2 − dz² is +0.03, with z along the axis of Vzz. These counts move charge from anions to cations, so they compare only between sites with like neighbours, and to about 0.03 electron. A positive imbalance makes Vzz more positive, but uneven p orbitals, which aren't counted, often outweigh it.", "The gradient at Au is less sure than the known error says. Those of linear gold(I) were 11 to 38% too small, and those of square-planar gold(III) up to 1.9 mm/s off, most of all where the measured one is near zero.", "The remaining notes are on the crystal's structure and ground state.", "In our tests on compounds of Rh, Ir, Pd, Pt or Au with oxygen or a halogen, so narrow a gap in r²SCAN was typically 45 to 65% narrower than HSE06's, which may itself be too wide."]}, "run_times": {"this_property": ["r²SCAN single point with electric field gradients (12 atoms, 200 k-points): 11 s on 4 vCPUs (Intel Xeon).", "r²SCAN single point (12 atoms, 200 k-points): 19 s on 4 vCPUs (Intel Xeon).", "Together these used 2.0 vCPU-minutes."]}}